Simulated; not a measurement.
{"formula": "Ni3OF5", "space_group": "P2/m", "property": "magnetic ground state among collinear orders", "method": {"name": "r²SCAN+U (U = 2.4 eV on Ni)", "program": "dft", "known_error": "On oxides and halides with a U in our tests, it told rightly whether a magnet has a net moment or is an antiferromagnet in 158 of 184, missed measured ordered moments by 0.3 μB on average, and gave an order to 10 of 11 that really have none. Its competing phases and elements may have used any of our builds. Put on one zero, their energies agreed within 0.13 meV per atom in nine of ten, but about one magnetic run in fifty ended in another state."}, "notes": ["The moments are spins alone, and a site's is that within a sphere whose radius is about 0.4 of its atom's shortest bond.", "A label such as Ni1 counts that element's sites, in the structure's order.", "In our tests on five chlorides and bromides, the gap in r²SCAN with a U was up to 1.5 eV too narrow. We have tested no fluoride, whose gap may be several eV too narrow."], "caution": "Some of these results are doubtful; see the notes after them.", "structure": {"cell": {"a": 4.651, "b": 3.053, "c": 13.975, "beta": 91.11}, "sites": [["Ni", "1a", 0, 0, 0], ["Ni", "1h", 0.5, 0.5, 0.5], ["Ni", "2m", 0.0089, 0, 0.6692], ["Ni", "2n", 0.4853, 0.5, 0.8287], ["O", "2m", 0.2993, 0, 0.7671], ["F", "2m", 0.3005, 0, 0.1036], ["F", "2m", 0.3031, 0, 0.4321], ["F", "2n", 0.1941, 0.5, 0.5987], ["F", "2n", 0.2003, 0.5, 0.9353], ["F", "2n", 0.2013, 0.5, 0.2694]], "relaxed_in": "r²SCAN+U (U = 2.4 eV on Ni)", "starting_structure": "a calculated one from the Alexandria database"}, "values": {"magnetic_order": "ferrimagnetic", "kind_of_order_is_decided_in_this_method": true, "net_moment_μB_per_formula_unit": 3.0, "magnetisation_T": 0.35, "site_moments_μB": {"Ni1": -1.74, "Ni2": -1.75, "Ni3": 1.79, "Ni4": 1.82, "O": 0.8, "F1": 0.04, "F3": 0.04, "F5": 0.11}, "list_of_orders": [{"order": "the ground state's order (spins opposed in none of the Ni1–Ni1 pairs at 3.06 Å, all of the Ni2–Ni3 pairs at 3.65 Å, all of the Ni1–Ni4 pairs at 3.65 Å, all at 3.68 Å and all of the Ni2–Ni4 pairs at 4.60 Å)", "energy_meV_per_magnetic_atom": -16.9}, {"order": "spins opposed in none of the Ni1–Ni1 pairs at 3.06 Å, half of the Ni2–Ni3 pairs at 3.65 Å, all of the Ni1–Ni4 pairs at 3.65 Å, none at 3.68 Å and all of the Ni2–Ni4 pairs at 4.60 Å", "energy_meV_per_magnetic_atom": -15.8}, {"order": "spins opposed in none of the Ni1–Ni1 pairs at 3.06 Å, half of the Ni2–Ni3 pairs at 3.65 Å, none of the Ni1–Ni4 pairs at 3.65 Å, all at 3.68 Å and all of the Ni2–Ni4 pairs at 4.60 Å", "energy_meV_per_magnetic_atom": -15.3}, {"order": "parallel spins", "energy_meV_per_magnetic_atom": 0}, {"order": "spins opposed in all of the Ni1–Ni1 pairs at 3.06 Å, half of the Ni2–Ni3 pairs at 3.65 Å, half of the Ni1–Ni4 pairs at 3.65 Å, half at 3.68 Å and all of the Ni2–Ni4 pairs at 4.60 Å", "energy_meV_per_magnetic_atom": 17.6}]}, "ground_state": {"method": "r²SCAN+U", "program": "dft", "energy_above_hull_meV_per_atom": 69}, "notes_on_the_results": {"notes": ["By their coarse meshes of k-points, the list's energies can be several meV off.", "Spins are parallel out to 3.47 Å, and opposed in all of the Ni2–Ni3 pairs at 3.65 Å and in all of the Ni1–Ni4 pairs at 3.66 Å.", "This is the lowest state found from 45 collinear starts. The list's distances and energies, per Ni, are from rougher runs with fewer k-points, on the structure relaxed from parallel spins. With the two compared states relaxed and with the full k-points, this state lies 17.1 meV per Ni below parallel spins. The list leaves out further states, from −15.0 up."]}}